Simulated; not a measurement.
{"formula": "AgCuF6", "space_group": "R-3", "property": "Bader charges", "method": {"name": "r²SCAN, with Bader's analysis of the density", "program": "our DFT code", "known_error": "In our tests on over 100 crystals, our DFT code's and VASP's mean charges of an element differed by 0.01 e in the median, and by about 0.3 e at most, in perchlorates, where our DFT code's match a calculation with all the electrons."}, "notes": ["A Bader charge is not an oxidation state: in a salt it's usually smaller, and in an alloy it also counts how the atoms share the space.", "Our own script averages the atoms' charges, and gives any maximum of the density on a bond between two like atoms of a non-metal or metalloid to those atoms.", "The remaining notes are on the crystal's structure and ground state.", "r²SCAN can choose the wrong magnetic order, or give one to a crystal that really has none."], "caution": "The crystal's structure or ground state is in some doubt; see the notes after the results.", "structure": {"cell": {"a": 5.025, "c": 13.686}, "sites": [["Ag", "3a", 0, 0, 0], ["Cu", "3b", 0, 0, 0.5], ["F", "18f", 0.018, 0.3738, 0.246]], "relaxed_in": "r²SCAN", "starting_structure": "a calculated one from the Open Quantum Materials Database"}, "values": {"mean_charges_e": {"Ag": 1.67, "Cu": 1.77, "F": -0.57}, "mean_basin_volumes_Å3": {"Ag": 12.2, "Cu": 6.9, "F": 13.4}}, "ground_state": {"method": "r²SCAN", "program": "our DFT code", "energy_above_hull_meV_per_atom": 1, "magnetic_order": "ferrimagnetic"}, "notes_on_the_results": {"notes": ["The remaining notes are on the crystal's structure and ground state.", "The crystal's relaxation began in space group P-1 with 8 atoms in the primitive cell, and ended within 0.03 Å of the higher symmetry of space group R-3.", "Without a U, the gap in r²SCAN of a compound with moments on an open d shell can be several times too narrow."]}, "run_times": {"this_property": ["Our DFT code, r²SCAN single point with Bader charges (8 atoms, 432 k-points, spin-polarised): 33 s on 4 vCPUs (AMD EPYC)."]}}